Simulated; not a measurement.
{"formula": "V3Mn3Si2", "space_group": "R32", "property": "relaxed structure and formation energy", "method": {"name": "r²SCAN", "program": "dft", "known_error": "On magnetic metals in our tests, it missed measured formation enthalpies by 0.08 eV per atom and volumes by 2% on average. Its competing phases and elements may have used any of our builds. Put on one zero, their energies agreed within 0.13 meV per atom in nine of ten, but about one magnetic run in fifty ended in another state."}, "notes": ["A learned potential took the relaxation's first steps, and DFT finished it. No distortion of lower symmetry was looked for, except any that an order of spins or orbitals brings, so the crystal may be unstable against one.", "The hull is built from a list of measured and predicted phases of these elements, in the same method. Most of those were relaxed by a learned potential and then loosely by DFT, which in a few left the potential's cell as it was.", "In our tests the cohesive energies of 22 transition metals missed by 0.4 eV per atom on average, and a compound carries its elements' errors in proportion.", "The states at the Fermi level are averaged over about 0.1 eV.", "The formation energy is relative to bcc V, antiferromagnetic δ-Mn (lower in r²SCAN than its usual form) and diamond Si.", "Our list of phases has no other structure of this formula, so none was compared.", "r²SCAN can give a metal moments that are too large, or that the real one lacks, and can choose the wrong order."], "values": {"formation_energy_eV_per_atom": -0.406, "energy_above_hull_meV_per_atom": 33, "cohesive_energy_eV_per_atom": 4.54, "band_gap_eV": 0.0, "states_at_fermi_level_per_eV_per_atom": 0.65, "unenhanced_sommerfeld_coefficient_mJ_per_K2_per_mol_of_atoms": 1.53, "density_g_per_cm3": 6.46, "volume_Å3_per_atom": 12.01, "magnetic_order": "ferrimagnetic", "kind_of_order_is_decided_in_this_method": true, "net_moment_μB_per_formula_unit": 2.56, "dimensions_of_bonding": 3, "is_polar": false, "nearest_neighbours_Å": {"V–Mn": 2.29, "Mn–Si": 2.55}, "neighbours": {"V": "6 Mn (2 at 2.29, 2 at 2.78 and 2 at 2.82 Å), 4 Si (2 at 2.56 and 2 at 2.58 Å) and 4 V (2 at 2.79 and 2 at 2.80 Å)", "Mn": "6 V (2 at 2.29, 2 at 2.78 and 2 at 2.82 Å), 4 Si (2 at 2.55 and 2 at 2.56 Å) and 4 Mn (2 at 2.78 and 2 at 2.85 Å)", "Si": "6 Mn (3 at 2.55 and 3 at 2.56 Å) and 6 V (3 at 2.56 and 3 at 2.58 Å) [icosahedron]"}, "shortest_distances_of_other_pairs_Å": {"Si–Si": 3.89}, "lowest_mixture_of_other_formulas": [{"formula": "Mn2VSi", "space_group": "Fm-3m", "share_of_atoms": 0.5, "formation_energy_eV_per_atom": -0.402, "structure_is_from": "the Materials Project"}, {"formula": "V5Si3", "space_group": "I4/mcm", "share_of_atoms": 0.25, "formation_energy_eV_per_atom": -0.622, "structure_is_from": "the Materials Project"}, {"formula": "V3Mn4Si", "space_group": "R-3m", "share_of_atoms": 0.25, "formation_energy_eV_per_atom": -0.331, "structure_is_by_analogy": true}], "energy_above_that_mixture_meV_per_atom": 33}, "structure": {"cell": {"a": 6.486, "c": 7.91}, "sites": [["V", "9d", 0.7513, 0, 0], ["Mn", "9e", 0.2537, 0, 0.5], ["Si", "6c", 0, 0, 0.2544]], "relaxed_in": "r²SCAN", "before_relaxation": {"source": "a calculated one, made by putting other elements into a structure from the Materials Project or the Crystallography Open Database and relaxing it with the learned potential PET-OMat", "space_group": "R32", "cell": {"a": 6.442, "c": 7.903}, "sites": [["V", "9d", 0.753, 0, 0], ["Mn", "9e", 0.255, 0, 0.5], ["Si", "6c", 0, 0, 0.2571]]}}, "run_times": {"relaxation_and_ground_state": ["The learned potential PET-OMat, first guess at the structure, which DFT may not use (8 atoms): 14 s on 4 vCPUs (AMD EPYC).", "r²SCAN single point, 13 runs (spin-polarised): from 18 s (8 atoms, 108 k-points) to 12 min (8 atoms, 500 k-points, light settings) on 4 vCPUs, summing to 48 min.", "r²SCAN single point, 2 runs (spin-polarised, light settings): 2.2 min (8 atoms, 500 k-points) and 2.9 min (16 atoms, 216 k-points) on 16 vCPUs (AMD EPYC).", "r²SCAN relaxation, 4 runs: from 19 s (8 atoms, 500 k-points, 6 steps) to 2.3 min (16 atoms, 200 k-points, spin-polarised, 7 steps) on 4 vCPUs, summing to 5.3 min.", "r²SCAN single point, 12 runs: from 6 s (8 atoms, 500 k-points, light settings) to 62 s (16 atoms, 6×6×6 k-mesh, spin-polarised, light settings) on 4 vCPUs, summing to 5.9 min.", "r²SCAN single point (16 atoms, 6×6×6 k-mesh, spin-polarised, light settings): 4 s on one H100 GPU.", "r²SCAN single point, with its SCF unconverged (8 atoms, 500 k-points, spin-polarised, light settings): 7.1 min on 4 vCPUs (Intel Xeon 6975P-C).", "r²SCAN relaxation, with its SCF unconverged (8 atoms, 500 k-points, spin-polarised, 2 steps): 13 min on 4 vCPUs (Intel Xeon 6975P-C).", "r²SCAN relaxation (8 atoms, 500 k-points, spin-polarised, 11 steps): 18 min on 16 vCPUs (AMD EPYC).", "r²SCAN single point with band energies (8 atoms, 1,024 k-points, bands at 226 k-points, spin-polarised): 1.7 min on 4 vCPUs (Intel Xeon Platinum 8488C).", "Together these used 12 vCPU-hours and 4 s of an H100."]}}